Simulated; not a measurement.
{"formula": "PbZrO3", "space_group": "R-3c", "property": "elastic stiffness", "method": {"name": "r²SCAN, from the stresses under small strains with the atoms relaxed, at 0 K", "program": "dft", "known_error": "In our tests of r²SCAN on semiconductors and insulators without moments, the bulk modulus was typically 6% from the measured one (167 crystals), and the shear modulus 4%, mostly too high (57)."}, "notes": ["The values leave out spin–orbit coupling.", "The remaining notes are on the crystal's structure and ground state.", "The gap in r²SCAN is typically 20 to 30% too narrow, by our tests.", "With spin–orbit coupling a gap in r²SCAN is usually too narrow, so it needn't be nearer the real one than the gap without."], "caution": "Some of these results are doubtful; see the notes after them.", "values": {"bulk_modulus_GPa": null, "shear_modulus_GPa": null, "young_modulus_GPa": null, "poisson_ratio": null, "elastically_stable": null, "elastic_constants_GPa": null, "density_g_per_cm3": 8.13}, "measured": ["Measured on PbZrO3 (Pbam): density 8.3 g/cm³."], "structure": {"cell": {"a": 5.864, "c": 14.259}, "sites": [["Pb", "6a", 0, 0, 0.25], ["Zr", "6b", 0, 0, 0], ["O", "18e", 0.4346, 0, 0.25]], "relaxed_in": "r²SCAN", "starting_structure": "a calculated one from the Open Quantum Materials Database"}, "ground_state": {"method": "r²SCAN", "program": "dft", "energy_above_hull_meV_per_atom": 50, "magnetic_order": "none"}, "notes_on_the_results": {"notes": ["A strain of about 1% moves atoms by up to 0.28 Å, too far for the stresses to be taken as linear in it, so there are no reliable elastic constants. The crystal is very soft along that motion, or unstable. Atoms of the site O move furthest, one of them roughly along [21−1], under the strain ε₃ = +1%, ε₄ = +0.8%, ε₅ = −1.3% (x along a and y in the plane of a and b).", "A linear fit to the stresses all the same gives, in GPa, C₁₁ = 207, C₁₂ = 216, C₁₃ = 108, C₃₃ = 226, C₄₄ = 25.1, C₁₄ = 53.1 (atoms relaxed under strains of about 1%, x along a and y in the plane of a and b). By those the crystal would be mechanically unstable. These numbers may be far off, and don't count as results.", "The remaining notes are on the crystal's structure and ground state.", "Another structure of this formula, a measured one (COD 2003071) in space group Pbam, lies 16 meV per atom below the crystal."]}, "run_times": {"this_property": ["r²SCAN relaxation in a fixed cell for the elastic constants, 4 runs (10 atoms, 5×5×5 k-mesh): from 10 s (7 steps) to 16 s (6 steps) on 16 vCPUs (AMD EPYC), summing to 51 s."]}}